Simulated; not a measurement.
{"formula": "Ba2YMnS5", "space_group": "Cmc2_1", "property": "band gap", "method": {"name": "HSE06, without phonons or spin–orbit coupling", "program": "dft", "known_error": "In our tests on 44 magnetic insulators of 3d metals, HSE06 missed the measured gap, mostly an edge of absorption, by 0.7 eV on average, and was usually too wide."}, "notes": ["Whether the gap is direct is judged in the zone of the magnetic cell, which is twice as large as the crystal's primitive cell and folds its bands.", "HSE06 can hold up moments and open a false gap in a compound that is really a metal, as many with one d electron or a mixed valence are.", "The remaining notes are on the crystal's structure and ground state.", "r²SCAN+rVV10 can choose the wrong magnetic order, or give one to a crystal that really has none."], "caution": "The crystal's structure or ground state is in some doubt; see the notes after the results.", "structure": {"cell": {"a": 4.165, "b": 17.641, "c": 12.661}, "sites": [["Ba", "4a", 0, 0.1226, 0], ["Ba", "4a", 0, 0.1282, 0.3543], ["Y", "4a", 0, 0.1974, 0.6644], ["Mn", "4a", 0, 0.4459, 0.2566], ["S", "4a", 0, 0.0326, 0.6814], ["S", "4a", 0, 0.3078, 0.0262], ["S", "4a", 0, 0.3172, 0.3136], ["S", "4a", 0, 0.3448, 0.6761], ["S", "4a", 0, 0.5005, 0.4137]], "relaxed_in": "r²SCAN+rVV10", "starting_structure": "a calculated one from the Alexandria database"}, "values": {"band_gap_eV": 0.9, "gap_type": "indirect", "least_direct_gap_eV": 0.98}, "ground_state": {"method": "r²SCAN+rVV10", "program": "dft", "energy_above_hull_meV_per_atom": 57, "band_gap_eV": 0.26, "magnetic_order": "antiferromagnetic"}, "notes_on_the_results": {"notes": ["The remaining notes are on the crystal's structure and ground state.", "Against the structure on which the magnetic orders were first compared, the lowest one's relaxation shifts atoms by up to 0.10 Å.", "Calculated moments can open a gap as narrow as this crystal's in one that is really a metal, as r²SCAN's do in TaSe₂, though a real gap may also be wider."]}, "run_times": {"this_property": ["HSE06 single point with band energies, 4 runs (36 atoms, 6 k-points, spin-polarised): from 2.9 min (bands at 8 k-points) to 5.5 min (bands at 15 k-points) on 32 vCPUs (AMD EPYC), summing to 18 min.", "PBEsol+U single point, 2 runs (36 atoms, 4 k-points, spin-polarised): 20 to 30 s each on 4 vCPUs (AMD EPYC).", "PBEsol+U search for the lowest filling of the orbitals (36 atoms, 4 k-points, spin-polarised, light settings): 25 s on 4 vCPUs (AMD EPYC).", "HSE06 single point with band energies (36 atoms, 6 k-points, bands at 8 k-points, spin-polarised): 19 min on 32 vCPUs (AMD EPYC).", "Together these used 20 vCPU-hours."]}}